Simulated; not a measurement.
{"formula": "Mg2Au8Sn", "space_group": "Immm", "property": "optical response and colour of a metal", "method": {"name": "r²SCAN", "program": "dft", "known_error": "In our tests on 21 metals, its reflectance near 633 nm missed the measured one by 4 percentage points in the median, but by 19 to 28 in copper, TiN and AuAl₂, and in an earlier test by 38 in VN."}, "notes": ["The spectrum is that of independent particles, without local fields or spin–orbit coupling. The free electrons' damping isn't calculated, but taken as 0.1 eV. The transitions between bands are smeared by 0.1 eV, and their lifetimes, which would smooth peaks and dips, are left out.", "A reflectance is a flat surface's at normal incidence, and the colour is that of its mirror reflection in daylight. They and ε are means over polarisations. The film is free-standing and has that mean ε, and the sunlight is AM1.5G. The sphere is far smaller than the wavelength, and a value for a range is a mean over photon energy.", "r²SCAN puts the filled d bands of Au too high, so any transitions from them begin too low, in a true metal by some tenths of an eV.", "The lowest plasmon is taken as the first energy at which ε₁ rises through zero with an ε₂ under 2, or under 5 if that zero is sharp."], "structure": {"cell": {"a": 4.556, "b": 6.785, "c": 13.087}, "sites": [["Mg", "4i", 0, 0, 0.1931], ["Au", "4g", 0, 0.2082, 0], ["Au", "4j", 0.5, 0, 0.3285], ["Au", "8l", 0, 0.2884, 0.3565], ["Sn", "2c", 0.5, 0.5, 0]], "relaxed_in": "r²SCAN", "starting_structure": "a calculated one from the Alexandria database"}, "values": {"unscreened_plasma_energy_of_free_electrons_eV": 5.8, "least_unscreened_plasma_energy_over_polarisations_eV": 4.81, "polarisation_of_plasmon_and_onset": "along b", "lowest_plasmon_eV": null, "interband_onset_eV": null, "reflectance_percent": {"450 nm": 67, "550 nm": 74, "633 nm": 73, "650 nm": 73}, "permittivity_at_633_nm": {"ε1": -17, "ε2": 19}, "interband_ε2": {"0.5 eV": 119, "0.75 eV": 76, "1 eV": 41, "1.25 eV": 34, "1.5 eV": 25, "2 eV": 18, "3 eV": 7.2, "5 eV": 4.5}, "plasmonic_quality_−ε1/ε2_at_633_nm": 0.87, "colour_CIELAB": {"L*": 88, "a*": -2, "b*": 5, "C*": 5}, "sunlight_absorbed_by_an_opaque_piece_percent": 25, "daylight_through_a_10_nm_film_percent": 24, "width_of_hyperbolic_range_eV": 0.0, "absorption_of_a_small_sphere_in_water_um2_per_um3": {"400 to 700 nm": 19, "700 to 1350 nm": 3.1}, "mean_interband_ε2_from_800_to_2500_nm": 55}, "ground_state": {"method": "r²SCAN", "program": "dft", "energy_above_hull_meV_per_atom": 73, "magnetic_order": "none"}, "notes_on_the_results": {"notes": ["The free electrons' plasma energy is 5.80 eV (6.2 along a, 6.3 along b and 4.8 along c). The plasmon is given for light polarised along b, where the crystal conducts best. That polarisation's ε₁ first rises through zero at 8.15 eV, but with an ε₂ of 3.1 that is too damped to count as a plasmon. With such a loss a zero counts only if its width is under a fifth of its energy, and this one's width is more than that energy. That polarisation has no plasmon up to 22 eV.", "For light polarised along b, the ε₂ of the transitions between bands is already over 1 at 0.3 eV, the lowest energy that is looked at, so no onset is given.", "At 633 nm, depending on the polarisation, it reflects 74% along a, 76% along b and 69% along c, a contrast of 7 points.", "The absorption of a small sphere of it in water has no strong, clear peak between 0.5 and 5 eV, but rises to 96 μm² per μm³ by 5 eV. The sphere's plasmon needs ε₁ near −3.5 and a small ε₂.", "From 6.50 eV to 8 eV, the highest that is looked at, ε₁ is negative for one polarisation and positive for another. But to count as hyperbolic it has to be larger in size than ε₂ in both, and no such range is 0.05 eV wide. Within that stretch it comes nearest at 7.32 eV, where ε is 0.49 + 3.5i along a, −0.28 + 3.4i along b and −0.16 + 3.3i along c.", "The remaining notes are on the crystal's structure and ground state.", "The crystal's relaxation began in space group C2/m with 11 atoms in the primitive cell, and ended within 0.03 Å of the higher symmetry of space group Immm."]}, "run_times": {"this_property": ["r²SCAN single point with independent-particle optics (11 atoms, 320 k-points, 160-point k-mesh for the optics, 155 bands, k·p interpolation between the k-points): 2.6 min on 4 vCPUs (Intel Xeon)."]}}